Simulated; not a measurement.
{"formula": "Zr8CN2", "space_group": "C2/m", "property": "orbital make-up of the electronic states", "method": {"name": "r²SCAN, with Löwdin's projections of the states", "program": "our DFT code", "known_error": "In our tests on 61 crystals, our DFT code and VASP agreed within 0.05 eV on a centre and 1 point on a share nine times in ten, but another choice of orbitals often changes a share by 10 to 60% of itself, and typically moves a centre by 0.1 eV, or by 0.3 for an early metal's d and 0.7 for a metal's p."}, "notes": ["Our DFT code projects the states on free atoms' orbitals, made orthogonal by Löwdin's method, and our own script averages over energy, so counts and shares are approximate.", "A shell's centre is the mean energy of the middle 80% of its filled states, over all its element's atoms, and its marks are the means around their 10% and 90% points. Its count includes its share of the bonds, so a formally empty shell has one too.", "What a shell has below the lowest energy that is counted, as in the 2s bands of N, O and F, is left out, so its count can be short.", "Energies are from the Fermi level, and states are counted down to −12 eV. A shell may have gaps between its marks, so its centre is a mean and needn't be a level. Weight in a distant band can pull a mark far out, and the centre too.", "Densities of states are of both spins, and are converged to about 5%, except beside narrow peaks and in dips. Those at the Fermi level are averaged over about 0.1 eV, so beside a steep edge they take in its tail.", "The rest of the states lies in shells that aren't named, such as most elements' outer s, or in no orbital, as between the atoms. Most metals' empty p shells aren't projected on, so their neighbours' counts and shares take in part of that weight."], "structure": {"cell": {"a": 10.392, "b": 7.702, "c": 4.95, "beta": 90.68}, "sites": [["Zr", "4i", 0.1779, 0, 0.742], ["Zr", "4i", 0.3937, 0, 0.248], ["Zr", "8j", 0.1036, 0.21, 0.2399], ["C", "2a", 0, 0, 0], ["N", "4i", 0.3897, 0, 0.7476]], "relaxed_in": "r²SCAN", "starting_structure": "a calculated one from the Alexandria database"}, "values": {"filled_shells": {"Zr 4d": {"electrons_per_atom": 2.9, "centre_eV": -1.72, "lower_mark_eV": -4.8, "upper_mark_eV": -0.4}, "C 2p": {"electrons_per_atom": 3.3, "centre_eV": -2.95, "lower_mark_eV": -4.4, "upper_mark_eV": -1.3}, "N 2p": {"electrons_per_atom": 4.1, "centre_eV": -4.55, "lower_mark_eV": -5.4, "upper_mark_eV": -2.6}}, "states_at_the_fermi_level_per_eV_per_atom": 0.42, "mean_states_per_eV_per_atom_in_ranges_from_the_fermi_level": {"−1.5 to 0 eV": 0.94, "−0.3 to 0 eV": 0.54, "0 to 0.3 eV": 0.54, "0 to 1.5 eV": 0.58}, "shares_at_the_fermi_level_percent": {"Zr 4d": 82, "N 2p": 2, "C 2p": 2, "the rest": 14}, "states_at_the_fermi_level_per_eV_per_atom_of_its_element": {"Zr 4d": 0.48, "C 2p": 0.083, "N 2p": 0.049}}, "ground_state": {"method": "r²SCAN", "program": "our DFT code", "energy_above_hull_meV_per_atom": 80, "magnetic_order": "none"}, "notes_on_the_results": {"notes": ["Within 1.5 eV of the Fermi level the density of states, per eV and atom and averaged over about 0.1 eV, is highest (1.17) at −1.05 eV. It stays above half of that from −1.93 to −0.18 eV, which reaches beyond those 1.5 eV. Within 1.5 eV of the Fermi level it is lowest (0.40) at −0.05 eV."]}, "run_times": {"this_property": ["Our DFT code, r²SCAN single point with density of states (11 atoms, 252 k-points, 1,573-point k-mesh for the density of states): 36 s on 16 vCPUs (AMD EPYC)."]}}